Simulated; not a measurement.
{"formula": "Tl2MgUSe4", "space_group": "P2/m", "property": "orbital make-up of the electronic states", "method": {"name": "r²SCAN+rVV10, with Löwdin's projections of the states", "program": "our DFT code", "known_error": "In our tests on 61 crystals, our DFT code and VASP agreed within 0.05 eV on a centre and 1 point on a share nine times in ten, but another choice of orbitals often changes a share by 10 to 60% of itself, and typically moves a centre by 0.1 eV, or by 0.3 for an early metal's d and 0.7 for a metal's p."}, "notes": ["Our DFT code projects the states on free atoms' orbitals, made orthogonal by Löwdin's method, and our own script averages over energy, so counts and shares are approximate.", "The remaining notes are on the crystal's structure and ground state.", "A partly filled 5f shell has several states in r²SCAN, and a calculation can end in one that is up to 0.1 eV per atom above the lowest, with another gap and another ranking of the magnetic orders.", "The ground state's moments on uranium are the spins alone, without the orbital moments that spin–orbit coupling brings. The real moments on uranium, and their order, may be quite different, or they may vanish.", "r²SCAN puts the filled 5f levels of uranium too high and the empty ones too low, so the real gap may be much wider than r²SCAN's.", "With spin–orbit coupling a gap in r²SCAN+rVV10 is usually too narrow, so it needn't be nearer the real one than the gap without.", "r²SCAN+rVV10 can choose the wrong magnetic order, or give one to a crystal that really has none."], "structure": {"cell": {"a": 6.926, "b": 4.141, "c": 8.058, "beta": 107.24}, "sites": [["Tl", "1a", 0, 0, 0], ["Tl", "1e", 0.5, 0.5, 0], ["Mg", "1f", 0, 0.5, 0.5], ["U", "1g", 0.5, 0, 0.5], ["Se", "2m", 0.2298, 0, 0.6969], ["Se", "2n", 0.2601, 0.5, 0.2935]], "relaxed_in": "r²SCAN+rVV10", "starting_structure": "a calculated one from the Alexandria database"}, "values": {"filled_shells": null, "shares_of_the_band_edges_percent": null}, "ground_state": {"method": "r²SCAN+rVV10", "program": "our DFT code", "energy_above_hull_meV_per_atom": 18, "magnetic_order": "antiferromagnetic"}, "notes_on_the_results": {"notes": ["A run for this analysis departs from the ground state's: the bands overlap by at least 0.43 eV where they had a gap of 0.48, though this report still divides filled states from empty ones at the valence-band top. So one of the two isn't converged, or they are in different states. For that reason its figures, which follow, don't count as the crystal's values. Filled states per atom, of the shells that this analysis covers, with their centre, and in brackets their mean energies around the 10% and the 90% mark: Tl 6s, 1.9 electrons at −5.75 eV (−7.28 to −2.22); Tl 6p, 1.0 electrons at −5.57 eV (−13.59 to −2.56); U 6d, 2.4 electrons at −5.20 eV (−13.72 to −2.36); U 5f, 3.5 electrons at −1.36 eV (−3.02 to −0.16); Se 4p, 4.7 electrons at −3.42 eV (−5.35 to −2.17). Energies are from the valence-band top, and states are counted down to −12 eV, or −17 for Tl 6s, Tl 6p, U 6d and Se 4p. A shell may have gaps between its marks, and a little weight in a distant band can pull either one far out. The d shell of U is wide enough to take in part of its neighbours' states, so its count can be too high. In reality the 5f states of U are much changed by spin–orbit coupling and by correlation, which are left out, so their figures are only a rough guide.", "A run for this analysis departs from the ground state's: the bands overlap by at least 0.43 eV where they had a gap of 0.48, though this report still divides filled states from empty ones at the valence-band top. So one of the two isn't converged, or they are in different states. For that reason its figures, which follow, don't count as the crystal's values. States within 0.3 eV of the valence-band top: 71% U 5f, 20% Se 4p, 4% Tl 6p, 1% U 6d, 1% Tl 6s and 3% in other orbitals. The highest filled state itself is 60% U 5f, 37% Se 4p and 2% Tl 6p. States within 0.3 eV of the conduction-band bottom: 78% U 5f, 12% Se 4p, 5% Tl 6p, 1% U 6d, 1% Tl 6s and 3% in other orbitals. The lowest empty state itself is 81% U 5f, 11% Se 4p, 4% Tl 6p and 4% in other orbitals. The analysis covers only Tl 6s, Tl 6p, U 6d, U 5f and Se 4p, so any other shell, such as the s of Mg and U, counts among the other orbitals, however large its part. In reality the 5f states of U are much changed by spin–orbit coupling and by correlation, which are left out, so their figures are only a rough guide."]}, "run_times": {"this_property": ["Our DFT code, r²SCAN+rVV10 single point with density of states, 2 runs (16 atoms, 448-point k-mesh for the density of states, spin-polarised): 80 s (105 k-points) and 3.4 min (180 k-points) on 16 vCPUs."]}}